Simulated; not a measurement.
{"formula": "Rb2ZnPt2O6", "space_group": "C2/m", "property": "electric field gradients and quadrupole couplings", "method": {"name": "r²SCAN", "program": "dft", "known_error": "In our tests on 74 crystals, 83 quadrupole couplings of various elements lay typically 10% from the measured ones, and within 25% four times in five, though small ones can be far off."}, "notes": ["The gradients are for atoms at rest. Vzz is the tensor's principal value of largest size. A coupling is the size of eQVzz/h, for the isotope's tabulated quadrupole moment Q (Stone, IAEA, INDC(NDS)-0833, 2021). A site's number counts its element's sites in the structure's order.", "Spin–orbit coupling is left out, which can move the gradients at and beside Pt. In our tests it moved some heavy elements' by next to nothing, and Bi's in Bi₂Se₃ by over half.", "The remaining notes are on the crystal's structure and ground state.", "The gap of an oxide of Zn, Cd, In or tetravalent Sn in r²SCAN is often half the real one.", "With spin–orbit coupling a gap in r²SCAN is usually too narrow, so it needn't be nearer the real one than the gap without."], "structure": {"cell": {"a": 5.441, "b": 9.469, "c": 6.525, "beta": 105.44}, "sites": [["Rb", "4g", 0, 0.1651, 0], ["Zn", "2c", 0, 0, 0.5], ["Pt", "4h", 0, 0.3338, 0.5], ["O", "4i", 0.2951, 0, 0.341], ["O", "8j", 0.2216, 0.1719, 0.6569]], "relaxed_in": "r²SCAN", "starting_structure": "a guess, made by putting other elements into another crystal's structure, and relaxing or resizing it with learned potentials"}, "values": {"sites": {"Rb": {"Vzz_1e21_V_per_m2": -11.4, "asymmetry": 0.05, "isotope": "87Rb", "quadrupole_coupling_size_MHz": 36.9, "highest_NQR_line_MHz": 18.5}, "Zn": {"Vzz_1e21_V_per_m2": 5.11, "asymmetry": 0.1, "Vzz_axis": "at 63° to its shortest bond (to O)", "isotope": "67Zn", "quadrupole_coupling_size_MHz": 15.1, "highest_NQR_line_MHz": 4.51}, "Pt": {"Vzz_1e21_V_per_m2": null}, "O1": {"Vzz_1e21_V_per_m2": -10.9, "asymmetry": 0.63, "isotope": "17O", "quadrupole_coupling_size_MHz": 6.75, "highest_NQR_line_MHz": 1.9}, "O2": {"Vzz_1e21_V_per_m2": -11.3, "asymmetry": 0.62, "isotope": "17O", "quadrupole_coupling_size_MHz": 6.97, "highest_NQR_line_MHz": 1.97}}}, "ground_state": {"method": "r²SCAN", "program": "dft", "energy_above_hull_meV_per_atom": 0, "magnetic_order": "none"}, "notes_on_the_results": {"notes": ["In 10²¹ V/m², Vzz comes out as −1.08 (asymmetry 0.46) at Pt. That isn't given as a value, since it's what is left of large parts that cancel, on which our codes have disagreed."]}, "run_times": {"this_property": ["r²SCAN single point with electric field gradients (11 atoms, 245 k-points): 25 s on 4 vCPUs (Intel Xeon)."]}}